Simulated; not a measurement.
{"formula": "K3CrO4", "space_group": "Fmm2", "property": "phonon spectrum", "method": {"name": "harmonic phonons by finite displacements in r²SCAN+U", "program": "The DFT code for the forces and phonopy 4.13 for the dynamical matrices, with our own scripts for the force constants, their interpolation and the sums", "known_error": "In our tests of r²SCAN on magnetic insulators, mostly with a U, the highest optical frequency at Γ, without any longitudinal shift, was typically 1% from the measured one and at worst 35% (17 crystals), and the entropy, which lacks the spins' part, up to 22% too low (4). Those tests had phonopy's usual interpolation, and not this one, which hasn't been tested against measurement. It's least sure for the softest sound waves, which it can make too stiff or too soft, and so for the displacements, above all in layers, chains or molecules."}, "notes": ["The force constants are from frozen waves at 5 distinct wavevectors, on a superlattice that is at least 10 Å across.", "The LO–TO splitting is from Born charges and ε∞ found by perturbation theory with PBEsol+U, on the crystal as relaxed in PBEsol+U, with a U of 2.8 eV on Cr, so the longitudinal modes and the highest frequency are less sure than the rest.", "The optical frequencies at Γ are without the shift of the longitudinal modes.", "The sums over the modes are given whether or not the crystal survives to each temperature, and leave out anharmonicity, thermal expansion and the spins' part.", "An instability between the calculated wavevectors could be missed, as could a weak one to a uniform strain.", "The Debye temperature is that of a Debye spectrum with the same mean frequency, and can lie far from the usual one, which rests on the sound waves.", "Wavevectors q are in the reciprocal axes of the conventional cell.", "The remaining notes are on the crystal's structure and ground state.", "r²SCAN+U can choose the wrong magnetic order, or give one to a crystal that really has none."], "caution": "The crystal's structure or ground state is in some doubt; see the notes after the results.", "values": {"has_imaginary_modes": false, "highest_frequency_cm-1": 860, "optical_frequencies_at_gamma_cm-1": [73, 89, 118, 130, 139, 141, 153, 159, 170, 196, 230, 250, 290, 308, 326, 376, 399, 713, 773, 801, 809], "highest_longitudinal_frequency_at_gamma_cm-1": 860, "frequencies_at_zone_boundary_cm-1": {"q = (0, 0, 1)": [47, 58, 82, 87, 97, 101, 113, 122, 143, 148, 160, 162, 204, 206, 240, 304, 338, 342, 353, 395, 747, 789, 821, 826], "q = (0, 1, 0)": [55, 64, 86, 90, 93, 97, 123, 129, 132, 163, 165, 171, 207, 211, 243, 300, 308, 328, 378, 401, 731, 809, 810, 838], "q = (1, 0, 0)": [56, 73, 82, 90, 122, 126, 131, 136, 140, 143, 162, 171, 182, 201, 231, 295, 321, 344, 362, 416, 726, 778, 821, 840], "q = (1/2, 1/2, 1/2)": [61, 76, 84, 96, 110, 121, 126, 139, 142, 149, 158, 169, 176, 228, 237, 289, 320, 336, 372, 406, 727, 796, 810, 839]}, "dispersion_cm-1": {"(ζ, 0, 0)": {"ζ = 0": [0, 0, 0, 73, 89, 118, 139, 141, 143, 153, 159, 183, 229, 230, 250, 290, 308, 326, 387, 399, 713, 773, 809, 860], "ζ = 1/4*": [26, 37, 40, 72, 86, 126, 133, 142, 142, 154, 160, 181, 223, 224, 247, 291, 310, 327, 384, 401, 714, 774, 811, 857], "ζ = 1/2*": [46, 68, 72, 73, 88, 120, 133, 139, 140, 155, 163, 176, 208, 212, 241, 293, 315, 330, 376, 407, 718, 776, 815, 851], "ζ = 3/4*": [55, 69, 80, 97, 111, 116, 127, 137, 139, 155, 158, 176, 191, 202, 234, 294, 319, 338, 368, 414, 723, 778, 819, 844], "ζ = 1": [56, 73, 82, 90, 122, 126, 131, 136, 140, 143, 162, 171, 182, 201, 231, 295, 321, 344, 362, 416, 726, 778, 821, 840]}, "(0, ζ, 0)": {"ζ = 0": [0, 0, 0, 89, 102, 118, 130, 141, 141, 153, 162, 170, 196, 230, 280, 290, 308, 326, 376, 405, 713, 801, 809, 850], "ζ = 1/4*": [19, 29, 44, 88, 105, 114, 125, 138, 145, 156, 161, 169, 188, 234, 274, 292, 308, 327, 377, 404, 716, 802, 809, 848], "ζ = 1/2*": [35, 56, 70, 85, 106, 115, 116, 133, 146, 160, 162, 166, 175, 239, 259, 296, 308, 327, 377, 403, 722, 805, 810, 844], "ζ = 3/4*": [48, 70, 78, 85, 99, 102, 125, 130, 136, 164, 164, 171, 179, 237, 242, 299, 308, 328, 378, 402, 729, 808, 810, 840], "ζ = 1": [55, 64, 86, 90, 93, 97, 123, 129, 132, 163, 165, 171, 207, 211, 243, 300, 308, 328, 378, 401, 731, 809, 810, 838]}, "(0, 0, ζ)": {"ζ = 0": [0, 0, 0, 73, 99, 118, 130, 139, 141, 159, 170, 196, 210, 230, 250, 290, 308, 346, 376, 399, 773, 781, 801, 818], "ζ = 1/4*": [24, 28, 49, 70, 105, 113, 131, 134, 138, 161, 170, 196, 199, 226, 249, 291, 313, 345, 372, 398, 776, 776, 805, 818], "ζ = 1/2*": [48, 54, 63, 89, 94, 107, 123, 138, 139, 163, 167, 171, 200, 217, 246, 294, 325, 342, 364, 396, 764, 781, 814, 819], "ζ = 3/4*": [52, 73, 75, 76, 96, 106, 115, 131, 142, 155, 158, 162, 205, 208, 242, 300, 337, 340, 356, 395, 752, 787, 820, 822], "ζ = 1": [47, 58, 82, 87, 97, 101, 113, 122, 143, 148, 160, 162, 204, 206, 240, 304, 338, 342, 353, 395, 747, 789, 821, 826]}}, "density_of_states": {"bin_width_cm-1": 50, "percent_of_modes": [2, 16, 21, 15, 9, 4, 9, 5, 4, 0, 0, 0, 0, 0, 4, 3, 9, 0]}, "mean_frequency_cm-1": 289, "mean_frequency_by_element_cm-1": {"K": 132, "Cr": 381, "O": 384}, "debye_temperature_of_the_mean_frequency_K": 555, "widest_gap_cm-1": 296, "branch_groups": [{"branches": 15, "range_cm-1": [0, 280], "kinetic_energy_percent": {"K": 59, "O": 31}}, {"branches": 3, "range_cm-1": [288, 346], "kinetic_energy_percent": {"O": 88}}, {"branches": 1, "range_cm-1": [353, 387], "kinetic_energy_percent": {"O": 81, "Cr": 18}}, {"branches": 1, "range_cm-1": [395, 417], "kinetic_energy_percent": {"O": 85, "Cr": 14}}, {"branches": 4, "range_cm-1": [713, 860], "kinetic_energy_percent": {"O": 76, "Cr": 24}}], "zero_point_energy_meV_per_atom": 53.8, "vibrational_free_energy_meV_per_atom": {"50 K": 53, "100 K": 50, "200 K": 35, "298 K": 11, "600 K": -101, "1000 K": -307}, "vibrational_entropy_J_per_K_mol_atoms": {"50 K": 2.9, "100 K": 9.2, "200 K": 19.7, "298 K": 27.4, "600 K": 42.9, "1000 K": 55.1}, "isochoric_heat_capacity_J_per_K_mol_atoms": {"50 K": 5.9, "100 K": 12.3, "200 K": 17.9, "298 K": 20.5, "600 K": 23.4, "1000 K": 24.4}, "isochoric_specific_heat_at_298_K_J_per_g_K": 0.703, "mean_on_site_force_constant_N_per_m": {"K": 47, "Cr": 712, "O": 201}, "rms_displacement_along_one_axis_at_298_K_Å": {"K": 0.142, "Cr": 0.099, "O": 0.129}, "rms_displacement_along_one_axis_at_0_K_Å": {"K": 0.063, "Cr": 0.043, "O": 0.068}, "rms_displacement_by_axis_at_298_K_Å": {"K": {"a": 0.135, "b": 0.141, "c": 0.15}, "Cr": {"a": 0.099, "b": 0.093, "c": 0.105}, "O": {"a": 0.127, "b": 0.12, "c": 0.139}}}, "structure": {"cell": {"a": 8.024, "b": 10.095, "c": 6.81}, "sites": [["K", "4a", 0, 0, 0], ["K", "8b", 0.25, 0.25, 0.156], ["Cr", "4a", 0, 0, 0.4997], ["O", "8c", 0, 0.1479, 0.3751], ["O", "8d", 0.1714, 0, 0.6464]], "relaxed_in": "r²SCAN+U (U = 1 eV on Cr)", "starting_structure": "a calculated one from the Materials Project"}, "ground_state": {"method": "r²SCAN+U", "program": "dft", "energy_above_hull_meV_per_atom": 43, "magnetic_order": "antiferromagnetic", "kind_of_order_is_decided_in_this_method": false}, "notes_on_the_results": {"notes": ["For the interpolation, each force constant, apart from the dipoles' part, which is summed by Ewald's method, is shared among its pair's periodic images, with weights that fall as the seventh power of their distance, and the shares are then adjusted to meet Born and Huang's conditions of rotational invariance and zero stress. That leaves the modes at the superlattice's own wavevectors as they were calculated.", "The zone's boundary is listed only where a wave doubles the cell. The softest mode there has 80% of its kinetic energy on K and 12% on O, and moves the atoms mostly along b. K moves furthest.", "The forces are those of its calculated antiferromagnetic order at 0 K.", "The dispersion's lines are in the reciprocal axes of the conventional cell, and run from Γ up to the wave that doubles the primitive cell. A point with * is interpolated, which is least sure for the lowest branches, and can make a real mode imaginary, or an imaginary one real. At ζ = 0 the longitudinal modes have their shift for that direction.", "The remaining notes are on the crystal's structure and ground state.", "The crystal's relaxation began in space group I-42m with 8 atoms in the primitive cell, and didn't keep that symmetry.", "The crystal lies 43 meV per atom above another structure of this formula, one from Alexandria in space group Pnma.", "The magnetic order is undecided, since the lowest states are too close to rank with confidence.", "The pattern of the opposed spins is in doubt, since the order that was lowest in rougher runs seems to lack a change of structure by which the ground state gained. The gap depends on the order: in r²SCAN+U and on the same k-points, another state, with a net moment of 1.0 μB per formula unit, has a gap that is 0.24 eV narrower.", "In our tests on oxides of tetravalent or pentavalent Cr, so narrow a gap in r²SCAN with a U was typically a quarter of HSE06's. So it may be several times too narrow, though the only one that we could set against measurement was too wide."]}, "run_times": {"this_property": ["r²SCAN+U single point, 63 runs (spin-polarised): from 58 s (16 atoms, 240 k-points) to 4.2 min (32 atoms, 120 k-points) on 16 vCPUs (AMD EPYC), summing to 2.1 h.", "PBEsol+U single point, 6 runs (16 atoms, spin-polarised): from 9 s (3×3×3 k-mesh, light settings) to 29 s (144 k-points) on 4 vCPUs (AMD EPYC), summing to 95 s.", "PBEsol+U search for the lowest filling of the orbitals, 2 runs (16 atoms, 16 k-points, spin-polarised, light settings): 8 to 40 s each on 4 vCPUs (AMD EPYC).", "PBEsol+U relaxation (16 atoms, 72 k-points, spin-polarised, 5 steps): 13 s on 16 vCPUs (AMD EPYC).", "PBEsol+U single point with band energies, 2 runs (16 atoms, 144 k-points, spin-polarised): 14 s (bands at 34 k-points) and 19 s (bands at 110 k-points) on 16 vCPUs (AMD EPYC).", "PBEsol+U DFPT permittivity and Born charges with their ground state (16 atoms, 96 k-points, further k-points of its own for the field's response, spin-polarised): 32 s on 16 vCPUs (AMD EPYC).", "phonopy, phonon spectrum and thermal properties from given force constants (8 atoms): 2 s on 4 vCPUs (AMD EPYC).", "phonopy, phonon spectrum and thermal properties from given force constants (8 atoms): 11 s on 1 vCPU (Intel Xeon).", "phonopy, phonon density of states from given force constants (8 atoms): 4 s on 1 vCPU (Intel Xeon).", "phonopy, phonon dispersion from given force constants (8 atoms): 1 s on 1 vCPU (Intel Xeon).", "Together these used 35 vCPU-hours."]}}